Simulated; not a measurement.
{"formula": "Fe2NiPt", "space_group": "P4/mmm", "property": "magnetic moments under pressure", "method": {"name": "r²SCAN, from cells of slightly less and more volume with the shape and atoms relaxed, at 0 K", "program": "dft", "known_error": "In our tests of r²SCAN on three strongly magnetic metals, the net moment's fall with pressure was within 12% of the measured one in two of them, but three times too small in YFe₂, and in 29 crystals whose d ln m/d ln V was 1 or more, another meta-GGA found no magnetic order in half, and typically differed by a factor of two in the rest."}, "notes": ["The values leave out spin–orbit coupling.", "The remaining notes are on the crystal's structure and ground state.", "r²SCAN can give a metal moments that are too large, or that the real one lacks, and can choose the wrong order."], "structure": {"cell": {"a": 3.688, "c": 3.705}, "sites": [["Fe", "2e", 0, 0.5, 0.5], ["Ni", "1a", 0, 0, 0], ["Pt", "1c", 0.5, 0.5, 0]], "relaxed_in": "r²SCAN", "starting_structure": "a calculated one from the Alexandria database"}, "values": {"log_moment_slope_with_log_volume": 0.53, "hydrostatic_bulk_modulus_GPa": 201}, "ground_state": {"method": "r²SCAN", "program": "dft", "energy_above_hull_meV_per_atom": 0, "magnetic_order": "ferromagnetic"}, "notes_on_the_results": {"notes": ["With 2% less and more volume (steps of 0.02 in ln V), and the shape and atoms relaxed, in the same magnetic order, the pressure changes by +4.21 and −3.81 GPa, which is a bulk modulus of 201 GPa. Each 1% of volume changes a by 0.37% and c by 0.26%.", "The integral of the spin density's size, which is 1.99 μB per atom, changes by −1.06% when squeezed and by +1.06% when stretched, so d ln m/d ln V is 0.53. The net moment changes by −0.071 and +0.071 μB per formula unit."]}, "run_times": {"this_property": ["r²SCAN relaxation in a fixed cell, 5 runs (4 atoms, 4,056 k-points, spin-polarised, 1 step): 9 to 19 s each on 16 vCPUs (Intel Xeon), summing to 73 s."]}}